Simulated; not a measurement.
{"formula": "Li2Pb3CeSe6", "space_group": "C2/m", "property": "Bader charges", "method": {"name": "r²SCAN+rVV10, with Bader's analysis of the density", "program": "our DFT code", "known_error": "In our tests on over 100 crystals, our DFT code's and VASP's mean charges of an element differed by 0.01 e in the median, and by about 0.3 e at most, in perchlorates, where our DFT code's match a calculation with all the electrons."}, "notes": ["A Bader charge is not an oxidation state: in a salt it's usually smaller, and in an alloy it also counts how the atoms share the space.", "Our own script averages the atoms' charges, and gives any maximum of the density on a bond between two like atoms of a non-metal or metalloid to those atoms.", "The values leave out spin–orbit coupling.", "The remaining notes are on the crystal's structure and ground state.", "r²SCAN leaves the 4f electron of trivalent Ce at the Fermi level, which can make an insulator a metal. A partly filled 4f shell has several states in r²SCAN, and a calculation can end in one that is up to 0.1 eV per atom above the lowest.", "Without spin–orbit coupling, the gap in r²SCAN+rVV10 of a compound of Pb, Bi or Po can be far wider than the real one, as it is in PbTe and Bi₂Te₃."], "caution": "The crystal's structure or ground state is in some doubt; see the notes after the results.", "structure": {"cell": {"a": 7.178, "b": 12.446, "c": 7.369, "beta": 108.63}, "sites": [["Li", "4g", 0, 0.1714, 0], ["Pb", "2c", 0, 0, 0.5], ["Pb", "4h", 0, 0.3337, 0.5], ["Ce", "2b", 0, 0.5, 0], ["Se", "4i", 0.2499, 0, 0.2353], ["Se", "8j", 0.2412, 0.3358, 0.2247]], "relaxed_in": "r²SCAN+rVV10", "starting_structure": "a calculated one from the Alexandria database"}, "values": {"mean_charges_e": {"Li": 0.91, "Pb": 0.96, "Ce": 1.82, "Se": -1.09}, "mean_basin_volumes_Å3": {"Li": 4.3, "Pb": 25.0, "Ce": 19.6, "Se": 34.8}}, "ground_state": {"method": "r²SCAN+rVV10", "program": "our DFT code", "energy_above_hull_meV_per_atom": 33, "magnetic_order": "none"}, "notes_on_the_results": {"notes": ["The remaining notes are on the crystal's structure and ground state.", "Its Ce comes out tetravalent, with no moment, which is doubtful in a compound without N, O, F or Cl: in our tests Ce was trivalent in all 30 such compounds that had a gap and a measured structure, though most of their formulas ask for that. So the real crystal, if it exists, may have moments on Ce, and then a narrower gap or none, whatever the method's usual error."]}, "run_times": {"this_property": ["Our DFT code, r²SCAN+rVV10 single point with Bader charges (12 atoms, 135 k-points): 38 s on 16 vCPUs (Intel Xeon)."]}}